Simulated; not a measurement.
{"series": "Loss of tBu from Zr(tBu)Z3 as a radical, in the gas", "what_changes": "the ligand Z, which stays", "about": "These values are gathered from the members' own records, and the series may have further members that aren't given here. A pair of members is compared in the methods that have both. The methods disagree on it if two put it in opposite orders, each by more than any stated margin, and it's otherwise too close to tell if one is within that margin. Signs are counted likewise. A percentage is null where the mean size is within the margin. Agreement between methods doesn't show that they're right.", "quantities": [{"quantity": "the reaction's enthalpy at 298 K, in kJ/mol", "methods_and_checks": ["Single points, in Gaussian bases, on PBE0-D3(BJ) structures, with shared vibrational and spin–orbit terms. CCSD(T) is in a triple-zeta basis, with MP2's correction to quadruple zeta. A member may never have been made. The check that follows covers only the members that are marked as within it. On 30 measured transition metals' bond enthalpies (nearly all to F, Cl or methyl, and none of them to Zr or Hf), ωB97M-V is off by a mean of 18 kJ/mol (4.8%), and passes the marks that were set beforehand."], "members": [{"member": "Zr(tBu)4 (Z = tBu, tert-butyl)", "ωB97M-V": 261.1, "PBE0-D3(BJ)": 241.3, "r²SCAN-D4": 222.3, "ωB97M(2)": 262.7}, {"member": "Zr(tBu)Cl3 (Z = Cl)", "ωB97M-V": 252.1, "PBE0-D3(BJ)": 244.3, "r²SCAN-D4": 234.6, "ωB97M(2)": 258.5, "CCSD(T)": 261.7}, {"member": "Zr(tBu)(NMe2)3 (Z = NMe2, dimethylamido)", "ωB97M-V": 262.8, "PBE0-D3(BJ)": 242.1, "r²SCAN-D4": 227.7, "ωB97M(2)": 263.9, "CCSD(T)": 265.3}, {"member": "Zr(tBu)(OMe)3 (Z = OMe, methoxo)", "ωB97M-V": 251.4, "PBE0-D3(BJ)": 236.2, "r²SCAN-D4": 224.2, "ωB97M(2)": 253.3, "CCSD(T)": 257.4}], "agreement": {"margin": 4.0, "all methods": {"on_each_member's_sign": {"agree": 4, "disagree": 0}, "on_each_pair's_order": {"agree": 0, "disagree": 2, "too_close_to_tell": 4}}, "PBE0-D3(BJ) against ωB97M-V": {"on_each_member's_sign": {"agree": 4, "disagree": 0}, "on_each_pair's_order": {"agree": 2, "disagree": 0, "too_close_to_tell": 4}, "mean_difference": -15.9, "mean_absolute_difference_as_percent_of_the_mean_size": 6.2, "mean_absolute_difference_in_changes_between_members_as_percent_of_their_mean_size": 100.2}, "r²SCAN-D4 against ωB97M-V": {"on_each_member's_sign": {"agree": 4, "disagree": 0}, "on_each_pair's_order": {"agree": 0, "disagree": 2, "too_close_to_tell": 4}, "mean_difference": -29.7, "mean_absolute_difference_as_percent_of_the_mean_size": 11.5, "mean_absolute_difference_in_changes_between_members_as_percent_of_their_mean_size": 166.2}, "ωB97M(2) against ωB97M-V": {"on_each_member's_sign": {"agree": 4, "disagree": 0}, "on_each_pair's_order": {"agree": 4, "disagree": 0, "too_close_to_tell": 2}, "mean_difference": 2.75, "mean_absolute_difference_as_percent_of_the_mean_size": 1.1, "mean_absolute_difference_in_changes_between_members_as_percent_of_their_mean_size": 37.5}, "CCSD(T) against ωB97M-V": {"on_each_member's_sign": {"agree": 3, "disagree": 0}, "on_each_pair's_order": {"agree": 1, "disagree": 0, "too_close_to_tell": 2}, "mean_difference": 6.03, "mean_absolute_difference_as_percent_of_the_mean_size": 2.4, "mean_absolute_difference_in_changes_between_members_as_percent_of_their_mean_size": 62.3}}}, {"quantity": "the length of the bond that breaks, in Å", "methods_and_checks": ["Relaxed in PBE0-D3(BJ), in the DFT code. On 33 measured gas-phase bond lengths, PBE0-D3(BJ) is off by a mean of 0.009 Å (0.5%), and passes the marks that were set beforehand."], "members": [{"member": "Zr(tBu)4 (Z = tBu, tert-butyl)", "PBE0-D3(BJ)": 2.256}, {"member": "Zr(tBu)Cl3 (Z = Cl)", "PBE0-D3(BJ)": 2.179}, {"member": "Zr(tBu)(NMe2)3 (Z = NMe2, dimethylamido)", "PBE0-D3(BJ)": 2.288}, {"member": "Zr(tBu)(OMe)3 (Z = OMe, methoxo)", "PBE0-D3(BJ)": 2.249}]}]}